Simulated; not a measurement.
{"formula": "H2ICl2", "space_group": "C2/c", "property": "band gap", "method": {"name": "HSE06, without phonons or spin–orbit coupling, but for the values that name the coupling", "program": "dft", "known_error": "In our tests HSE06 closed several narrow gaps, of up to 0.3 eV, and an optical one of 0.75 eV. A zero can also be false where the real crystal has a lower symmetry."}, "notes": ["The calculation keeps the crystal's symmetry, so it could miss a gap that needs orbitals or charges to order, or atoms to pair."], "caution": "The crystal's structure or ground state is in some doubt; see the notes after the results.", "values": {"band_gap_eV": 0.0, "band_gap_with_spin_orbit_eV": 0.0}, "structure": {"cell": {"a": 11.764, "b": 8.848, "c": 5.566, "beta": 116}, "sites": [["H", "8f", 0.1574, 0.0342, 0.3873], ["I", "4e", 0, 0.5454, 0.25], ["Cl", "8f", 0.1505, 0.1261, 0.1985]], "relaxed_in": "r²SCAN+rVV10", "starting_structure": "a calculated one from the Alexandria database"}, "ground_state": {"method": "r²SCAN+rVV10", "program": "dft", "energy_above_hull_meV_per_atom": 43, "band_gap_eV": 0.0, "band_gap_with_spin_orbit_eV": 0.0, "magnetic_order": "none"}, "notes_on_the_results": {"notes": ["The bands touch, cross or nearly do, so any gap is under 0.05 eV.", "The band edges aren't followed once the gap has closed, so how far the bands overlap or have crossed is unknown.", "When HSE06 is made self-consistent with spin–orbit coupling, any gap is still under 0.05 eV.", "The remaining notes are on the crystal's structure and ground state.", "The ground state's bands, in r²SCAN+rVV10, touch or overlap only slightly, and that functional can close a real gap."]}, "run_times": {"this_property": ["HSE06 single point with band energies (10 atoms, 75 k-points, bands at 9 k-points): 30 s on 16 vCPUs (AMD EPYC).", "HSE06+SOC single point with band energies (10 atoms, 75 k-points, bands at 3 k-points): 69 s on 16 vCPUs (AMD EPYC).", "Together these used 26 vCPU-minutes."]}}